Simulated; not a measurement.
{"formula": "TiTaSe", "space_group": "P4/nmm", "property": "plasma frequency and Fermi velocity", "method": {"name": "r²SCAN+rVV10", "program": "The DFT code and BoltzTraP2 26.3.1", "known_error": "In our tests on 28 metals, its plasma frequencies missed the measured ones by 13% in the median and were mostly too high, most of all in the magnets Fe and FeSn, at 1.7 and 2.6 times the measured."}, "notes": ["BoltzTraP2 interpolated the bands from 192 irreducible k-points. The sums over the Fermi surface are at 300 K, without spin–orbit coupling. The plasma frequency is Drude's, unscreened. All electrons are taken to have one mean free path λ, which isn't calculated. Correlations that make electrons heavier are left out."], "values": {"plasma_frequency_eV": 3.68, "rms_fermi_velocity_1e5_m_per_s": 4.14, "resistivity_times_mean_free_path_1e-16_ohm_m2": 17.7, "lowest_plasma_frequency_eV": 1.14, "highest_plasma_frequency_eV": 4.43, "resistivity_times_mean_free_path_along_best_axis_1e-16_ohm_m2": 12.4, "resistivity_times_mean_free_path_along_worst_axis_1e-16_ohm_m2": 120}, "structure": {"origin_choice": 2, "cell": {"a": 3.352, "c": 9.88}, "sites": [["Ti", "2c", 0.25, 0.25, 0.2489], ["Ta", "2c", 0.25, 0.25, 0.923], ["Se", "2c", 0.25, 0.25, 0.6454]], "relaxed_in": "r²SCAN+rVV10", "starting_structure": "a calculated one from the Alexandria database"}, "ground_state": {"method": "r²SCAN+rVV10", "program": "dft", "energy_above_hull_meV_per_atom": 20, "magnetic_order": "none"}, "notes_on_the_results": {"notes": ["The plasma frequency is 4.43 eV in the ab plane and 1.14 along c, with a root mean square of 3.68. On their own k-mesh, these sums have 0.56 states per eV and atom at the Fermi level.", "The resistivity times λ is 12.4 × 10⁻¹⁶ Ω m² in the ab plane and 120 along c, with a harmonic mean of 17.7."]}, "run_times": {"this_property": ["r²SCAN+rVV10 single point with band energies, 2 runs (6 atoms, 392 k-points): 13 s (bands at 84 k-points) and 22 s (bands at 192 k-points) on 4 vCPUs (AMD EPYC).", "r²SCAN+rVV10 single point with band energies (6 atoms, 392 k-points, bands at 320 k-points): 10 s on 16 vCPUs (AMD EPYC).", "BoltzTraP2, band interpolation and Boltzmann transport, 2 runs (6 atoms, 4 bands): 5 s (84 irreducible k-points) and 5 s (192 irreducible k-points) on 4 vCPUs (AMD EPYC).", "Together these used 5.7 vCPU-minutes."]}}